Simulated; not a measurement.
{"formula": "FeCo7", "space_group": "Fmmm", "property": "relaxed structure and formation energy", "method": {"name": "r²SCAN", "program": "dft", "known_error": "On magnetic metals in our tests, it missed measured formation enthalpies by 0.08 eV per atom and volumes by 2% on average. Its competing phases and elements may have used any of our builds. Put on one zero, their energies agreed within 0.13 meV per atom in nine of ten, but about one magnetic run in fifty ended in another state."}, "notes": ["A learned potential took the relaxation's first steps, and DFT finished it. No distortion of lower symmetry was looked for, except any that an order of spins or orbitals brings, so the crystal may be unstable against one.", "The hull is built from a list of measured and predicted phases of these elements, in the same method. Most of those were relaxed by a learned potential and then loosely by DFT, which in a few left the potential's cell as it was.", "In our tests the cohesive energies of 22 transition metals missed by 0.4 eV per atom on average, and a compound carries its elements' errors in proportion.", "The states at the Fermi level are averaged over about 0.1 eV.", "A label such as Co1 counts that element's sites, in the structure's order.", "The formation energy is relative to ferromagnetic bcc Fe and ferromagnetic fcc Co (lower in r²SCAN than its usual form).", "r²SCAN puts the magnetic metals Cr, Fe and Co too low in energy beside many of their compounds, so one that has been made can seem unstable, most of all where that element is among its competing phases. In our tests, the formation energies of CoSb, Co₂P, Zr₂Co, HfCo₂, FeGe, FeSi and Cr₃Si lay about 0.1 to 0.2 eV per atom above measured ones, but those of Pt's alloys with Cr or Fe (CrPt₃, FePt, FePt₃ and Fe₃Pt) lay about as far below.", "r²SCAN can give a metal moments that are too large, or that the real one lacks, and can choose the wrong order."], "structure": {"cell": {"a": 4.98, "b": 7.047, "c": 9.985}, "sites": [["Fe", "4a", 0, 0, 0], ["Co", "4b", 0, 0, 0.5], ["Co", "8i", 0, 0, 0.2525], ["Co", "16j", 0.25, 0.25, 0.1266]], "relaxed_in": "r²SCAN", "before_relaxation": {"source": "a calculated one from the Alexandria database", "space_group": "Fmmm", "cell": {"a": 5.016, "b": 7.012, "c": 10.019}, "sites": [["Fe", "4a", 0, 0, 0], ["Co", "4b", 0, 0, 0.5], ["Co", "8i", 0, 0, 0.2521], ["Co", "16j", 0.25, 0.25, 0.1266]]}}, "values": {"formation_energy_eV_per_atom": -0.007, "energy_above_hull_meV_per_atom": 48, "cohesive_energy_eV_per_atom": 4.73, "band_gap_eV": 0.0, "states_at_fermi_level_per_eV_per_atom": 0.59, "unenhanced_sommerfeld_coefficient_mJ_per_K2_per_mol_of_atoms": 1.4, "density_g_per_cm3": 8.88, "volume_Å3_per_atom": 10.95, "magnetic_order": "ferromagnetic", "kind_of_order_is_decided_in_this_method": true, "net_moment_μB_per_formula_unit": 15.54, "dimensions_of_bonding": 3, "is_polar": false, "nearest_neighbours_Å": {"Co–Co": 2.46, "Fe–Co": 2.49}, "neighbours": {"Fe": "12 Co (2 at 2.49, 8 at 2.50 and 2 at 2.52 Å) [cuboctahedron]", "Co1": "10 Co (2 at 2.47 and 8 at 2.50 Å) and 2 Fe at 2.49 Å [cuboctahedron]", "Co2": "11 Co (5 at 2.47, 2 at 2.49 and 4 at 2.50 Å) and 1 Fe at 2.52 Å [cuboctahedron]", "Co3": "10 Co at 2.46 to 2.53 Å and 2 Fe at 2.50 Å [cuboctahedron]"}, "lowest_mixture_of_other_formulas": [{"formula": "Co", "share_of_atoms": 0.708}, {"formula": "Fe3Co4", "space_group": "I4/mmm", "share_of_atoms": 0.292, "formation_energy_eV_per_atom": -0.189, "structure_is_from": "Alexandria"}], "energy_above_that_mixture_meV_per_atom": 48}, "notes_on_the_results": {"notes": ["Another structure of this formula, one from Alexandria in space group Fm-3m, lies 4 meV per atom below the crystal, which counts as a tie, and has nearly the same volume."]}, "run_times": {"relaxation_and_ground_state": ["The learned potential PET-OMat, first guess at the structure, which DFT may not use (8 atoms): 7 s on 4 vCPUs (AMD EPYC).", "r²SCAN single point, 11 runs (8 atoms): from 12 s (480 k-points, light settings) to 32 s (480 k-points, spin-polarised, light settings) on 4 vCPUs (AMD EPYC), summing to 4.4 min.", "r²SCAN single point, 27 runs (spin-polarised): from 10 s to 23 s (both of those: 16 atoms, 240 k-points, light settings) on 16 vCPUs, summing to 6.9 min.", "r²SCAN relaxation, 8 runs (spin-polarised): from 12 s (8 atoms, 432 k-points, 2 steps) to 37 s (16 atoms, 216 k-points, 12 steps) on 16 vCPUs (AMD EPYC), summing to 2.9 min.", "r²SCAN single point with band energies (8 atoms, 1,024 k-points, bands at 450 k-points, spin-polarised): 27 s on 16 vCPUs (AMD EPYC).", "Together these used 3.1 vCPU-hours."]}}